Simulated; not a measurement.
{"material": "amorphous Hf₅₄Mg₃₁Al₁₅ oxynitride with 35% N", "family": "amorphous high-κ oxides", "design": {"base": "Hf", "second": "Al", "second_percent": 15, "third": "Mg", "third_percent": 31, "fourth": null, "fourth_percent": 0, "nitrogen": 35}, "nominal_atomic_percent": {"Al": 6.32, "Hf": 22.74, "Mg": 13.06, "N": 20.26, "O": 37.63}, "method": "One cell of this glass, which learned potentials quenched from the melt and DFT then relaxed. One cell's values scatter about the glass's. Springs kept the hot anions from pairing. So fast a quench leaves more disorder than a real glass has, and the composition may really crystallise or unmix. VASP then calculated the cells in r²SCAN+rVV10 at one k-point, without spin. A cell counts as relaxed if no force is over 0.15 eV/Å. A learned potential proposes how the ions follow a strain or a field, and directions in which it slides are pinned. That can leave one cell's modulus a fifth too high. The moduli are Voigt's averages, an upper bound. Neighbours are counted within 1.32 times the cation's usual distance to its three nearest anions, and their means are over the cations. The mean bond length averages each kind of bond's median. The formation energy is from the elements' crystals and molecules, whose runs had their own cutoff and k-meshes, with no correction. The electrons' responses are plain r²SCAN's. The spectrum is of independent electrons on a finer mesh, with the empty bands raised by HSE06's shift. Tauc's line is fitted where α is 30,000 to 200,000 per cm, and no gap is given where it ends well below the cells' lowest transitions. The index is at 633 nm, from ε∞ in a finite field, with that spectrum's dispersion.", "check_against_measurements": {"summary": "Against measurements on dense films and bulk glasses of oxides and oxynitrides, this method's mean error, and its root-mean-square error in a change, were: density 1% low and 5% (45 cases); Young's modulus 18% low and 21% (29 cases); index 1% high and 3% (34 cases); dielectric constant κ 3% low and 37% (76 cases); Tauc gap 13% low and 23% (31 cases, and 1 with no value). Over amorphous materials of all sorts, they were 1% high and 2% for 50 bond lengths, and 1% high and 13% for 53 coordination numbers. No formation energy or thermal conductivity was compared.", "properties": {"density": {"bar": "met", "least_change_taken_as_resolved": "12%"}, "Young's modulus": {"bar": "missed, with an error in a change of 21% (23% among films), against a bar of 11% and 64% for predicting no change", "least_change_taken_as_resolved": "26%"}, "refractive index": {"bar": "missed, with an error in a change of 4.1% among films, against a bar of 3.5% and 19% for predicting no change", "least_change_taken_as_resolved": "7%"}, "dielectric constant κ": {"bar": "missed, with an error in a change of 37% (45% among films), against a bar of 15% and 90% for predicting no change", "least_change_taken_as_resolved": "57%"}, "Tauc gap": {"bar": "missed, with an error in a change of 23%, against a bar of 9% and 39% for predicting no change", "least_change_taken_as_resolved": "26%"}, "mean bond length": {"bar": "missed, with an error in a change of 2.7% among films, against a bar of 2% and 22% for predicting no change", "least_change_taken_as_resolved": "4%"}, "mean coordination number": {"bar": "missed, with an error in a change of 13% (15% among films), against a bar of 10% and 69% for predicting no change", "least_change_taken_as_resolved": "17%"}}}, "atoms_in_the_cell": {"Al": 7, "Hf": 23, "Mg": 13, "N": 21, "O": 38}, "density_g_per_cm3": 7.349, "youngs_modulus_gpa": 174.281, "mean_coordination": 5.302, "mean_bond_length_angstrom": 2.071, "formation_energy_ev_per_atom": -2.715, "static_dielectric_constant": 17.344, "refractive_index": 2.17, "tauc_gap_ev": 3.265, "bulk_modulus_gpa": 141.205, "shear_modulus_gpa": 67.327, "electronic_dielectric_constant": 4.497, "hse06_gap_between_levels_at_gamma_ev": 3.784, "failures": [], "structure_from_the_learned_potential": {"cubic_cell_side_angstrom": 10.766, "positions_angstrom": {"Al": [[5.38, 2.904, 3.338], [8.003, 0.871, 10.335], [0.241, 0.778, 9.611], [9.153, 6.488, 1.95], [4.249, 4.532, 9.413], [2.719, 9.204, 3.353], [8.413, 3.577, 2.294]], "Hf": [[3.178, 2.091, 8.219], [3.81, 7.397, 9.058], [4.986, 1.956, 0.039], [1.227, 4.228, 9.154], [7.499, 5.888, 4.901], [8.395, 0.013, 7.262], [0.288, 2.226, 6.854], [2.333, 3.852, 1.298], [5.269, 0.149, 5.235], [6.635, 2.985, 8.045], [7.501, 0.474, 2.357], [0.048, 1.486, 1.737], [9.156, 4.771, 7.417], [10.348, 7.567, 6.904], [0.569, 6.981, 10.178], [4.388, 7.862, 5.891], [6.985, 5.424, 10.406], [8.706, 8.765, 10.004], [0.023, 4.616, 4.115], [3.558, 5.469, 3.68], [10.402, 10.402, 4.739], [2.242, 10.179, 6.653], [5.448, 10.459, 8.433]], "Mg": [[2.438, 2.281, 4.353], [3.841, 0.9, 2.413], [6.523, 8.228, 3.246], [5.766, 9.497, 0.677], [3.703, 7.338, 1.285], [5.074, 4.854, 6.373], [8.297, 2.868, 5.12], [0.922, 7.408, 3.966], [10.407, 9.361, 1.718], [6.979, 7.621, 7.68], [2.53, 9.94, 0.021], [1.909, 5.393, 6.702], [9.439, 3.649, 10.466]], "N": [[1.381, 0.674, 8.143], [1.961, 3.319, 7.133], [4.403, 1.67, 4.256], [9.834, 7.707, 0.68], [2.382, 7.899, 10.464], [4.725, 3.511, 7.865], [7.215, 4.168, 6.324], [8.33, 4.987, 1.122], [5.675, 0.683, 1.429], [2.02, 4.185, 3.681], [7.969, 4.269, 9.044], [3.577, 9.644, 4.921], [8.535, 6.66, 6.526], [7.905, 10.071, 0.633], [9.294, 0.484, 9.052], [6.475, 1.258, 9.38], [10.112, 3.745, 5.845], [3.018, 3.225, 10.091], [9.639, 0.191, 2.915], [0.166, 5.901, 8.212], [0.897, 5.045, 0.208]], "O": [[0.896, 9.254, 3.323], [4.93, 6.075, 10.118], [3.485, 5.966, 5.691], [9.386, 1.163, 5.808], [5.3, 4.502, 4.117], [4.042, 0.544, 7.079], [5.234, 6.759, 7.454], [5.679, 9.277, 6.634], [3.227, 9.898, 1.858], [2.862, 5.563, 8.603], [5.006, 8.972, 9.669], [10.608, 6.213, 2.925], [7.194, 2.477, 3.214], [3.056, 8.496, 7.456], [8.109, 7.118, 3.277], [6.717, 1.076, 6.69], [10.308, 3.214, 8.488], [10.194, 3.185, 2.626], [5.742, 3.762, 10.302], [3.456, 5.433, 1.656], [0.589, 6.286, 5.491], [3.836, 0.577, 9.747], [1.238, 0.886, 5.286], [0.311, 2.312, 10.648], [9.182, 9.366, 6.069], [5.464, 7.947, 1.721], [6.662, 10.177, 3.884], [5.834, 7.093, 4.719], [8.525, 2.065, 0.89], [7.376, 9.442, 8.4], [4.331, 2.933, 1.84], [8.548, 4.533, 3.847], [0.596, 10.582, 0.358], [10.327, 8.426, 8.77], [1.922, 1.815, 2.312], [0.835, 8.96, 5.886], [2.862, 7.418, 3.357], [7.576, 7.172, 9.586]]}}, "structure_relaxed_by_dft": {"cubic_cell_side_angstrom": 10.759, "positions_angstrom": {"Al": [[5.392, 2.908, 3.343], [7.999, 0.868, 10.325], [0.239, 0.766, 9.591], [9.153, 6.488, 1.948], [4.236, 4.531, 9.431], [2.721, 9.198, 3.346], [8.431, 3.573, 2.285]], "Hf": [[3.179, 2.09, 8.214], [3.803, 7.385, 9.047], [4.971, 1.955, 0.047], [1.213, 4.214, 9.156], [7.485, 5.883, 4.87], [8.384, 10.756, 7.247], [0.279, 2.219, 6.845], [2.316, 3.858, 1.33], [5.277, 0.162, 5.247], [6.631, 2.98, 8.073], [7.491, 0.483, 2.364], [0.043, 1.477, 1.715], [9.129, 4.771, 7.396], [10.347, 7.557, 6.895], [0.561, 6.977, 10.156], [4.364, 7.854, 5.879], [6.981, 5.427, 10.404], [8.696, 8.769, 9.996], [0.021, 4.627, 4.109], [3.587, 5.47, 3.677], [10.394, 10.395, 4.736], [2.249, 10.179, 6.627], [5.436, 10.439, 8.43]], "Mg": [[2.428, 2.284, 4.347], [3.833, 0.901, 2.423], [6.519, 8.229, 3.253], [5.75, 9.497, 0.684], [3.704, 7.326, 1.274], [5.084, 4.866, 6.397], [8.305, 2.869, 5.104], [0.937, 7.411, 3.987], [10.416, 9.346, 1.72], [6.973, 7.616, 7.665], [2.518, 9.941, 0.015], [1.904, 5.388, 6.719], [9.435, 3.637, 10.452]], "N": [[1.386, 0.68, 8.126], [1.955, 3.318, 7.141], [4.404, 1.685, 4.276], [9.82, 7.702, 0.67], [2.374, 7.894, 10.46], [4.725, 3.513, 7.879], [7.232, 4.16, 6.331], [8.329, 4.988, 1.121], [5.657, 0.681, 1.442], [2.035, 4.189, 3.666], [7.971, 4.268, 9.047], [3.578, 9.65, 4.917], [8.53, 6.66, 6.504], [7.891, 10.068, 0.631], [9.28, 0.481, 9.032], [6.455, 1.246, 9.391], [10.106, 3.733, 5.825], [3.007, 3.224, 10.096], [9.633, 0.189, 2.903], [0.191, 5.902, 8.192], [0.878, 5.036, 0.212]], "O": [[0.899, 9.247, 3.318], [4.926, 6.069, 10.127], [3.48, 5.945, 5.694], [9.367, 1.156, 5.803], [5.345, 4.513, 4.114], [4.042, 0.547, 7.077], [5.23, 6.746, 7.444], [5.662, 9.266, 6.626], [3.22, 9.895, 1.849], [2.864, 5.556, 8.612], [5.006, 8.951, 9.665], [10.604, 6.239, 2.933], [7.204, 2.479, 3.208], [3.048, 8.491, 7.451], [8.098, 7.115, 3.272], [6.703, 1.058, 6.712], [10.279, 3.223, 8.461], [10.219, 3.196, 2.595], [5.752, 3.754, 10.284], [3.45, 5.436, 1.658], [0.589, 6.268, 5.491], [3.827, 0.568, 9.753], [1.235, 0.884, 5.287], [0.311, 2.306, 10.616], [9.182, 9.346, 6.062], [5.456, 7.949, 1.73], [6.658, 10.172, 3.891], [5.817, 7.092, 4.711], [8.531, 2.063, 0.889], [7.363, 9.433, 8.39], [4.337, 2.945, 1.854], [8.562, 4.528, 3.837], [0.581, 10.565, 0.352], [10.312, 8.423, 8.763], [1.92, 1.81, 2.306], [0.838, 8.948, 5.866], [2.878, 7.414, 3.385], [7.575, 7.159, 9.568]]}}, "run_times": ["melt and quench on the learned potential PET-MAD-S 1.6 (with VASP's single points, to correct its pressure), 6 runs (97 to 102 atoms): 7,623 to 10,563 s each on 4 vCPUs (AMD EPYC).", "r²SCAN+rVV10 relaxation in VASP, 6 runs (97 to 102 atoms): 304 to 1,082 s each on 16 vCPUs (AMD EPYC, Intel Xeon).", "r²SCAN response to a field in VASP, 4 runs (97 to 102 atoms): 780 to 1,699 s each on 16 vCPUs (AMD EPYC, Intel Xeon).", "r²SCAN+rVV10 force constants in VASP, 4 runs (97 to 102 atoms): 449 to 2,287 s each on 16 vCPUs (AMD EPYC, Intel Xeon).", "r²SCAN+rVV10 elastic constants in VASP, 6 runs (97 to 102 atoms): 801 to 1,106 s each on 16 vCPUs (AMD EPYC, Intel Xeon).", "HSE06 levels in VASP, 4 runs (97 to 102 atoms): 167 to 271 s each on 16 vCPUs (AMD EPYC, Intel Xeon).", "r²SCAN optical spectrum in VASP, 4 runs (97 to 102 atoms): 353 to 577 s each on 16 vCPUs (AMD EPYC, Intel Xeon)."]}